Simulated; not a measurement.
{"formula": "MnCuAu2", "space_group": "Pmmn", "property": "magnetic moments under pressure", "method": {"name": "r²SCAN, from cells of slightly less and more volume with the shape and atoms relaxed, at 0 K", "program": "dft", "known_error": "In our tests of r²SCAN on three strongly magnetic metals, the net moment's fall with pressure was within 12% of the measured one in two of them, but three times too small in YFe₂, and in 29 crystals whose d ln m/d ln V was 1 or more, another meta-GGA found no magnetic order in half, and typically differed by a factor of two in the rest."}, "notes": ["The values leave out spin–orbit coupling.", "The remaining notes are on the crystal's structure and ground state.", "r²SCAN can give a metal moments that are too large, or that the real one lacks, and can choose the wrong order."], "values": {"log_moment_slope_with_log_volume": 0.25, "hydrostatic_bulk_modulus_GPa": 134}, "structure": {"origin_choice": 2, "cell": {"a": 4.586, "b": 5.673, "c": 4.748}, "sites": [["Mn", "2a", 0.25, 0.25, 0.1755], ["Cu", "2b", 0.25, 0.75, 0.1807], ["Au", "4e", 0.25, 0.5006, 0.6887]], "relaxed_in": "r²SCAN", "starting_structure": "a calculated one from the Alexandria database"}, "ground_state": {"method": "r²SCAN", "program": "dft", "energy_above_hull_meV_per_atom": 28, "magnetic_order": "ferromagnetic"}, "notes_on_the_results": {"notes": ["With 2% less and more volume (steps of 0.02 in ln V), and the shape and atoms relaxed, in the same magnetic order, the pressure changes by +2.82 and −2.54 GPa, which is a bulk modulus of 134 GPa. Each 1% of volume changes a by 0.31%, b by 0.42% and c by 0.28%.", "The integral of the spin density's size, which is 1.18 μB per atom, changes by −0.51% when squeezed and by +0.49% when stretched, so d ln m/d ln V is 0.25. The net moment changes by −0.034 and +0.033 μB per formula unit."]}, "run_times": {"this_property": ["r²SCAN relaxation in a fixed cell, 8 runs (8 atoms, 756 k-points, spin-polarised): from 16 s (1 step) to 51 s (3 steps) on 16 vCPUs, summing to 4.5 min."]}}